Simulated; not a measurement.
{"formula": "Sr3W2O9", "space_group": "C2/c", "property": "a calculation that gave no result", "of": {"calculation": "a search for hops in a learned potential", "settings": {"ion": "Sr", "by": "interstitial"}}, "method": {"name": "a search for hops in a learned potential, for the crystal as relaxed in r²SCAN", "program": "UPET 0.3.1, and the DFT code"}, "notes": ["The remaining notes are on the crystal's structure and ground state.", "The measured crystal that matches it was made under high pressure, and may be only metastable at normal pressure.", "In a wide-gap oxide of Ti, V, Nb, Ta, Mo or W, the gap in r²SCAN is typically 0 to 15% below the measured edge of absorption, by our tests."], "structure": {"cell": {"a": 9.666, "b": 5.585, "c": 13.778, "beta": 103.15}, "sites": [["Sr", "4e", 0, 0.2405, 0.25], ["Sr", "8f", 0.1036, 0.2517, 0.5629], ["W", "8f", 0.1988, 0.259, 0.844], ["O", "4e", 0, 0.7472, 0.25], ["O", "8f", 0.1163, 0.2061, 0.0906], ["O", "8f", 0.1202, 0.4829, 0.9124], ["O", "8f", 0.158, 0.0075, 0.4061], ["O", "8f", 0.2441, 0.4295, 0.2614]], "relaxed_in": "r²SCAN", "starting_structure": "a measured one from the Crystallography Open Database"}, "ground_state": {"method": "r²SCAN", "program": "dft", "energy_above_hull_meV_per_atom": 17, "magnetic_order": "none"}, "notes_on_the_results": {"notes": ["No barrier is given for interstitial Sr, since the search in the learned potential failed to reach the saddle of a hop that may decide the barrier, and a second search, in PET-OMat, gave no sound path either. So DFT had no sound path to calculate. The search ran in the learned potential PET-MAD, in a supercell of 84 atoms that repeats every 9.7 Å, with the crystal's lattice held. The interstitial and its saddles were then relaxed again in a cell of 252 atoms (15.9 Å), whose energies are given. The potential has no notion of charge. The interstitial is at (0.05, 0.05, 0.00), with 6 O at 2.30 to 2.50 Å and 2 W at 3.23 Å. Energies are counted from the interstitial's lowest form. The lowest hops are one of 1.12 Å along ⟨110⟩, with its saddle at 0.39 eV; one of 5.10 Å in the ab plane, at 0.85 eV (1.33 in the smaller cell); one in which 2 atoms move together, by 4.01 and 1.92 Å, at 0.92 eV (1.53 in the smaller cell); one in which 2 atoms move together, by 4.01 and 1.90 Å, at 0.96 eV (1.53 in the smaller cell); one in which 2 atoms move together, by 4.72 and 1.90 Å, at 0.98 eV (1.53 in the smaller cell). Of 22 candidate hops, 14 were followed to a saddle. As the potential relaxes them, without DFT, the hops that it followed to a saddle cross the crystal along b at 0.85 eV, which fails a check and may be far off. That figure doesn't count as a value. Halfway along, and roughly relaxed by the potential in the smaller cell, one hop whose saddle wasn't reached lies at 0.52 eV. The search broke down there, so that is no result. Its band had its highest image at 37.26 eV when given up, which is no result either. Every barrier, place, length and energy here, but the perfect crystal's, comes from structures that the learned potential relaxed and DFT didn't. Fixed settings of the search for hops, unless a run says otherwise: BFGS relaxes the defect's forms to 0.015 eV/Å or for 150 steps, whichever comes first. Each hop is first relaxed halfway along, in up to 5 of the roomiest ways past the atoms in between. Only hops that may bear on a barrier, and a few more, get a band, by one of those ways. Another way gets one only if its middle lies below that band's top, so a lower way can be missed. A band starts with 5 to 9 images between its ends, and has springs of 1 eV/Å² and the improved tangent. FIRE moves it to 0.3 eV/Å or for 25 steps, and then, with its top image climbing and looser limits for the others, to 0.04 eV/Å or for 80 steps. A band that passes a resting place is split there. A top image that hasn't settled is then moved on its own, by BFGS. A hop is given up if its ends relax to other places, if over 0.12 eV/Å is left on its top image, or if an atom jumps over 2.2 Å between images. In a larger cell BFGS relaxes each form and saddle to 0.01 eV/Å or for 110 steps, with a saddle kept from moving along its band. Any band still running 120 minutes into the search is stopped, and so is any relaxation at 180 minutes. Within one search, any second potential only recalculates the energies, with no atom moved, and its figures aren't given here."]}, "run_times": {"this_calculation": ["The learned potential PET-MAD, relaxations and nudged elastic bands for an interstitial's hops, then single points of the smaller cell in PET-OMat (85 atoms, at least 14 paths, minima and saddles relaxed again with 253 atoms): 2.2 h on 16 vCPUs (AMD EPYC).", "The learned potential PET-OMat, relaxations and nudged elastic bands for an interstitial's hops, unfinished (85 atoms): 87 s on 16 vCPUs (Intel Xeon).", "Together these used 35 vCPU-hours."]}}